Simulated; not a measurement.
{"formula": "Mg6ZnVO8", "space_group": "P4/mmm", "property": "band gap", "method": {"name": "HSE06, without phonons or spin–orbit coupling", "program": "dft", "known_error": "In our tests on seven magnetic oxides of Ti or V, HSE06's gap was 0.9 to 2.2 eV wider than the measured one."}, "notes": ["HSE06 can hold up moments and open a false gap in a compound that is really a metal, as many with one d electron or a mixed valence are.", "The remaining notes are on the crystal's structure and ground state.", "r²SCAN+U can choose the wrong magnetic order, or give one to a crystal that really has none."], "values": {"band_gap_eV": 2.23, "gap_type": null, "least_direct_gap_eV": null, "sizes_of_the_largest_moments_within_atomic_spheres_μB": {"V": 2.2}}, "structure": {"cell": {"a": 4.234, "c": 8.466}, "sites": [["Mg", "1a", 0, 0, 0], ["Mg", "1b", 0, 0, 0.5], ["Mg", "4i", 0, 0.5, 0.2488], ["Zn", "1c", 0.5, 0.5, 0], ["V", "1d", 0.5, 0.5, 0.5], ["O", "2e", 0, 0.5, 0.5], ["O", "2f", 0, 0.5, 0], ["O", "2g", 0, 0, 0.2499], ["O", "2h", 0.5, 0.5, 0.2474]], "relaxed_in": "r²SCAN+U (U = 1 eV on V)", "starting_structure": "a calculated one from the Materials Project"}, "ground_state": {"method": "r²SCAN+U", "program": "dft", "energy_above_hull_meV_per_atom": 53, "band_gap_eV": 1.45, "magnetic_order": "antiferromagnetic"}, "notes_on_the_results": {"notes": ["Whether the gap is direct is left open, since the calculated cell, of 32 atoms, is nearly 16 copies of a smaller one, whose bands it folds together."]}, "run_times": {"this_property": ["HSE06 single point with band energies (32 atoms, 32 k-points, bands at 2 k-points, spin-polarised): 69 s on 16 vCPUs (AMD EPYC)."]}}